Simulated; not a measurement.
{"formula": "TiNb3O2Cl7", "space_group": "C2/c", "property": "relaxed structure and formation energy", "method": {"name": "r²SCAN+U (U = 1.4 eV on Ti)", "program": "dft", "known_error": "On oxides and halides with a U in our tests, it missed measured formation enthalpies by 0.03 eV per atom and volumes by 1% on average. Its competing phases and elements may have used any of our builds. Put on one zero, their energies agreed within 0.13 meV per atom in nine of ten, but about one magnetic run in fifty ended in another state."}, "notes": ["A learned potential took the relaxation's first steps, and DFT finished it. No distortion of lower symmetry was looked for, except any that an order of spins or orbitals brings, so the crystal may be unstable against one.", "The hull is built from a list of measured and predicted phases of these elements, in the same method. Most of those were relaxed by a learned potential and then loosely by DFT, which in a few left the potential's cell as it was.", "The energies of the metals with a U, and of O₂, F₂ and Cl₂, each have a shift that is fitted to measured formation enthalpies.", "A label such as Ti1 counts that element's sites, in the structure's order.", "The formation energy is relative to Ti's fitted energy, bcc Nb, O₂'s fitted energy and Cl₂'s fitted energy.", "Our list of phases has no other structure of this formula, so none was compared.", "In our tests on five chlorides and bromides, the gap in r²SCAN with a U was up to 1.5 eV too narrow.", "r²SCAN+U can choose the wrong magnetic order, or give one to a crystal that really has none.", "A U can give moments to a compound with one d electron that really has none, as it does the metal SrVO₃, and VO₂, whose ions really pair."], "caution": "Some of these results are doubtful; see the notes after them.", "structure": {"cell": {"a": 12.767, "b": 14.731, "c": 12.809, "beta": 95.14}, "sites": [["Ti", "4a", 0, 0, 0], ["Ti", "4e", 0, 0.1124, 0.25], ["Nb", "8f", 0.1342, 0.2293, 0.6067], ["Nb", "8f", 0.1364, 0.3091, 0.3926], ["Nb", "8f", 0.2055, 0.1303, 0.4396], ["O", "8f", 0.0925, 0.1083, 0.5404], ["O", "8f", 0.0974, 0.1872, 0.3338], ["Cl", "4e", 0, 0.3791, 0.25], ["Cl", "4e", 0, 0.7937, 0.25], ["Cl", "8f", 0.0109, 0.3037, 0.9975], ["Cl", "8f", 0.1091, 0.0135, 0.8509], ["Cl", "8f", 0.1165, 0.1011, 0.1084], ["Cl", "8f", 0.1683, 0.3787, 0.6959], ["Cl", "8f", 0.1694, 0.468, 0.4524], ["Cl", "8f", 0.2486, 0.3355, 0.253]], "relaxed_in": "r²SCAN+U (U = 1.4 eV on Ti)", "before_relaxation": {"source": "a calculated one from the Materials Project", "space_group": "C2/c", "cell": {"a": 12.831, "b": 14.838, "c": 12.75, "beta": 95.74}, "sites": [["Ti", "4a", 0, 0, 0], ["Ti", "4e", 0, 0.1103, 0.25], ["Nb", "8f", 0.1349, 0.2302, 0.6075], ["Nb", "8f", 0.1363, 0.3103, 0.3919], ["Nb", "8f", 0.2045, 0.1303, 0.439], ["O", "8f", 0.0897, 0.1076, 0.5416], ["O", "8f", 0.0905, 0.188, 0.3297], ["Cl", "4e", 0, 0.3847, 0.25], ["Cl", "4e", 0, 0.792, 0.25], ["Cl", "8f", 0.0106, 0.3065, 0.9969], ["Cl", "8f", 0.1087, 0.0147, 0.8514], ["Cl", "8f", 0.1166, 0.0988, 0.1111], ["Cl", "8f", 0.1707, 0.3792, 0.6973], ["Cl", "8f", 0.1708, 0.4683, 0.4523], ["Cl", "8f", 0.2471, 0.3343, 0.2492]]}}, "values": {"formation_energy_eV_per_atom": -1.986, "energy_above_hull_meV_per_atom": 0, "band_gap_eV": 1.06, "gap_is_direct": false, "least_direct_gap_eV": 1.13, "density_g_per_cm3": 3.36, "volume_Å3_per_atom": 23.07, "magnetic_order": "ferromagnetic", "kind_of_order_is_decided_in_this_method": false, "net_moment_μB_per_formula_unit": 1.0, "dimensions_of_bonding": 3, "is_polar": false, "nearest_neighbours_Å": {"Ti–O": 1.92, "Nb–O": 1.99, "Nb–Cl": 2.42, "Ti–Cl": 2.45}, "neighbours": {"Ti1": "2 O at 2.02 Å (180° apart) and 4 Cl (2 at 2.45 and 2 at 2.47 Å) [TiO₂Cl₄ octahedron, angles 85 to 95°]", "Ti2": "2 O at 1.92 Å (110° apart) and 4 Cl (2 at 2.45 and 2 at 2.59 Å) [TiO₂Cl₄ octahedron, angles 81 to 110°]", "Nb1 and Nb2": "1 O at 1.99 to 2.03 Å, 4 Cl at 2.42 to 2.64 Å and 4 Nb at 2.81 to 3.01 Å", "Nb3": "2 O at 2.03 and 2.05 Å (91° apart), 3 Cl (1 at 2.47, 1 at 2.48 and 1 at 2.65 Å) and 4 Nb at 2.81 to 3.01 Å", "O1 and O2": "1 Ti at 1.92 to 2.02 Å and 2 Nb at 1.99 to 2.05 Å", "Cl1": "2 Nb at 2.62 Å (134° apart)", "Cl2": "2 Nb at 2.64 Å (165° apart)", "Cl3, Cl6, Cl7 and Cl8": "2 Nb at 2.42 to 2.50 Å (73 to 76° apart)", "Cl4": "2 Ti at 2.47 and 2.59 Å and 1 Nb at 2.65 Å", "Cl5": "2 Ti at 2.45 Å (95° apart)"}, "shortest_distances_of_other_pairs_Å": {"Ti–Nb": 3.4, "Ti–Ti": 3.6}, "lowest_mixture_of_other_formulas": [{"formula": "Nb3Cl7", "space_group": "Cmce", "share_of_atoms": 0.385, "formation_energy_eV_per_atom": -1.528, "structure_is_from": "the Materials Project"}, {"formula": "Nb3O2Cl5", "space_group": "Pnnm", "share_of_atoms": 0.385, "formation_energy_eV_per_atom": -1.975, "structure_is_from": "the Materials Project"}, {"formula": "TiOCl", "space_group": "Pmmn", "share_of_atoms": 0.231, "formation_energy_eV_per_atom": -2.655, "structure_is_from": "the Materials Project"}], "energy_above_that_mixture_meV_per_atom": -26}, "notes_on_the_results": {"notes": ["Another state ties with parallel spins, which are shown by convention.", "Through its 2 O and 4 Cl, each Ti shares edges with 2 Ti and 2 Nb, and corners with 2 Nb. Through their 1 O and 4 Cl, Nb1 and Nb2 each share corners with 1 Ti and 5 Nb (Nb–O/Cl–Nb 73 to 165°). Through its 2 O and 3 Cl, Nb3 shares edges with 2 Ti, and corners with 4 Nb (Nb–O/Cl–Nb 73 to 89°).", "The relaxed crystal is itself among the listed phases, one from the Materials Project, and the Materials Project or the COD lists a sample in its space group.", "The magnetic order is undecided, since the lowest states are too close to rank with confidence.", "The gap depends on the order: in r²SCAN+U and on the same k-points, another state, with opposed spins and no net moment, has a gap that is 0.05 eV wider.", "Occupations of the d shells' natural orbitals, out of 1 for each spin, with U = 1.4 eV on Ti: Ti1, majority 0.98, 0.26, 0.21, 0.12, 0.11 and minority 0.23, 0.20, 0.10, 0.09, 0.06; Ti2, majority 0.97, 0.24 × 2, 0.12, 0.10 and minority 0.21 × 2, 0.10, 0.09, 0.07.", "The electrons with a U may settle in several states, and this is the lowest that a search found in this cell.", "The band gap runs from the top of the valence bands at Γ in the minority spin to the bottom of the conduction bands at the zone-boundary point k = (0, 1, 0) in the other. The least direct gap within one spin lies at Γ. Here k is in the reciprocal axes of the conventional cell."]}, "run_times": {"relaxation_and_ground_state": ["The learned potential PET-MAD, first guess at the structure, which DFT may not use (52 atoms): 25 s on 4 vCPUs (AMD EPYC).", "r²SCAN+U single point, 18 runs: from 11 s (52 atoms, 8 k-points, light settings) to 2.1 min (104 atoms, 24 k-points, spin-polarised) on 16 vCPUs (AMD EPYC), summing to 13 min.", "r²SCAN+U search for the lowest filling of the orbitals (52 atoms, 3 k-points, spin-polarised, light settings): 15 min on 16 vCPUs (AMD EPYC).", "r²SCAN+U search for the lowest filling of the orbitals (52 atoms, 3 k-points, spin-polarised, light settings): 77 s on 4 vCPUs (AMD EPYC).", "r²SCAN+U relaxation (52 atoms, 18 k-points, spin-polarised, 6 steps): 76 s on 16 vCPUs (AMD EPYC).", "r²SCAN+U single point with band energies, 2 runs (52 atoms, 48 k-points, spin-polarised): 92 s (bands at 21 k-points) and 2.4 min (bands at 56 k-points) on 16 vCPUs (AMD EPYC).", "Together these used 9.1 vCPU-hours."]}}